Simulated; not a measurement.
{"title": "PH₃(g) → PH₂* + H*, at the two atoms of one dimer (bare Ge and bare Ge) on Si(001)-2×1", "sort": "dissociative adsorption", "process": "epitaxy on Si from the vapour, or its doping, pretreatment or contamination", "equation": "PH₃(g) → PH₂* + H*", "surface": "Si(001)-2×1: rows of dimers, eight to a cell. It is clean. The site is the two atoms of one dimer (Ge and Ge), which are bare. In the equation, * marks a group on the surface.", "molecules": ["phosphine"], "series": [{"series": "dissociative adsorption, as the site's atoms change (reaction: PH₃(g) → PH₂* + H*; crystal: Si; face: (001)-2×1; cover of the other sites: none; site: the two atoms of one dimer)", "what_changes": "the site's atoms", "here": "at the two atoms of one dimer (bare Ge and bare Ge)"}, {"series": "dissociative adsorption, as the reaction changes (crystal: Si; face: (001)-2×1; cover of the other sites: none; at the two atoms of one dimer (bare Ge and bare Ge))", "what_changes": "the reaction", "here": "PH₃(g) → PH₂* + H*"}, {"series": "dissociative adsorption, as the crystal changes (reaction: PH₃(g) → PH₂* + H*; face: (001)-2×1; cover of the other sites: none; strain: that of growth on Si; at the two atoms of one dimer (bare Ge and bare Ge))", "what_changes": "the crystal", "here": "Si"}, {"series": "dissociative adsorption, as the cover of the other sites changes (reaction: PH₃(g) → PH₂* + H*; crystal: Si; face: (001)-2×1; at the two atoms of one dimer (bare Ge and bare Ge))", "what_changes": "the cover of the other sites", "here": "none"}, {"series": "dissociative adsorption, as the site changes (reaction: PH₃(g) → PH₂* + H*; crystal: Si; face: (001)-2×1; cover of the other sites: none; site's atoms: Ge and Ge)", "what_changes": "the site", "here": "at the two atoms of one dimer (bare Ge and bare Ge)"}], "method": {"slab": "The slab has 7 atomic layers, and was built at the bulk's r²SCAN+rVV10 lattice constants. Its lowest two layers are held, as is the underside's ending of H. The top's reconstruction and cover were chosen, and weren't tested against others. For this record DFT relaxed all but the 64 held atoms of the slab's 144 (Ge₂Si₁₁₀H₃₂), in a periodic cell of 15.37 by 15.37 Å at 90° (2.36 nm²) that is 25 Å high.", "dft": "Plane-wave PAW DFT in our DFT code, with a cutoff of 510 eV (around which the plane waves fade out), the single k-point (0.25, 0.25), Gaussian smearing of 0.02 eV and a dipole correction. Each gas is one molecule in a box, at the same cutoff. Structures were converged on r²SCAN+rVV10's own forces, to 0.03 eV/Å unless a doubt says otherwise, by our optimiser, in which a learned potential only chooses the next point. Each energy is then a single point with a search for lower electronic states, magnetic ones included. The values in HSE06-D3(BJ), rev-vdW-DF2 and RPBE are such single points on r²SCAN+rVV10's structures, and not those methods' own minima or saddles. RPBE has no dispersion term, so can put a state that dispersion binds, as it does a large adsorbed molecule, far too high.", "search": "Paths were searched with the potential PET-MAD (PET-MAD-S 1.6, learned from r²SCAN without spin), with D3(BJ) added. From 2 choices of reacting atoms it relaxed 212 poses with the bonds half made, tried to climb from 22 of them to saddles, and drove the bonds from 20 other starts, and found 40 paths, repeats included. Some of those tries were on this slab with its other bare atoms of group IV capped by H, since the potential can let them catch the fragments. A saddle from there was only a first guess on the bare slab. 3 of the lowest paths were then tried in DFT. The record gives one that runs downhill from the gas if there is one, and otherwise the lowest, preferring those without side reactions. Each saddle has a negative curvature in DFT, and was followed down on both sides. A lower path, or another reaction altogether, may exist. Any barrier between the gas and the path's start wasn't searched for in DFT.", "zero_point_terms": "They are harmonic, from the vibrations of 10 atoms at and around the reacting bonds, with all the others held. Each is for r²SCAN+rVV10's own states, and needn't suit a method whose value is between others. ", "warnings": "The optimiser's points go through the program's interface for dynamics, which can warn of a trajectory's energy whenever the search jumps to an unrelated structure. A real change of electronic state at a given structure shows against its single point, and is then listed as a doubt."}, "known_errors": ["This sort of step missed our check against measurements. Against 3 measured activation energies of hydrides' and HCl's sticking on Si(001) and Ge(001), with zero-point terms added and the lowest of our mechanisms for each, r²SCAN+rVV10 was off by 0.33 eV on average (98% of their mean size), and too low in each. On the same structures the error was 0.26 eV (77%) in HSE06-D3(BJ), 0.21 eV (62%) in rev-vdW-DF2, 0.19 eV (57%) in RPBE. An apparent activation energy of sticking is only a rough measure of the saddle's energy from the gas.", "In 94 random steps of this kind, a second search with two to four times the tries found a path more than 0.1 eV lower, or one with no barrier, in 6, where barriers averaged 1.0 eV. Six slower ones hadn't ended, and neither search can find a mechanism that wasn't among its routes.", "On our structures, mostly of non-metals, VASP's single points repeated 133 of r²SCAN+rVV10's barriers to 0.008 eV on average (1% of their mean size), and 159 reaction energies to 0.012 eV (1%). A finer k-mesh moved such values by under 0.01 eV on average (under 1%), and by 0.17 eV at most.", "Energies are electronic ones, extrapolated to no smearing, with no zero-point, thermal or entropy terms and no spin–orbit coupling. They hold for this slab and coverage, and the slab's size wasn't varied for this case."], "doubts": ["Some of these results are doubtful; see the notes after them."], "reacting_bonds": {"site_and_mechanism": "PH₂ goes to a surface Ge atom and H to the other", "bonds_to_form": ["P145–Ge11", "H146–Ge12"], "bonds_to_break": ["P145–H146"]}, "outcome": "One saddle was found on the path.", "values": [{"quantity": "barrier", "definition": "The energy of the saddle less that of the adsorbed complex. The path itself starts 0.14 eV above the latter, and no barrier between those two was calculated.", "eV": {"r²SCAN+rVV10": 1.06, "HSE06-D3(BJ)": 1.19, "rev-vdW-DF2": 1.1, "RPBE": 1.1}, "agreement": "The slab's 3 methods with dispersion span 0.13 eV, or 12% of r²SCAN+rVV10's value.", "zero_point_term_to_add_eV": {"r²SCAN+rVV10": -0.11}}, {"quantity": "saddle's energy from the gas", "definition": "The energy of the saddle less that of the reactants apart. It's negative where the saddle lies below the gas's level.", "eV": {"r²SCAN+rVV10": -0.24, "HSE06-D3(BJ)": -0.22, "rev-vdW-DF2": -0.03, "RPBE": 0.4}, "agreement": "The slab's 3 methods with dispersion agree on the sign, and span 0.21 eV, or 88% of r²SCAN+rVV10's value. RPBE, without dispersion, has the opposite sign to r²SCAN+rVV10.", "zero_point_term_to_add_eV": {"r²SCAN+rVV10": -0.02}}, {"quantity": "reverse barrier", "definition": "The energy of the saddle less that of the path's end.", "eV": {"r²SCAN+rVV10": 1.42, "HSE06-D3(BJ)": 1.49, "rev-vdW-DF2": 1.31, "RPBE": 1.33}, "agreement": "The slab's 3 methods with dispersion span 0.18 eV, or 13% of r²SCAN+rVV10's value.", "zero_point_term_to_add_eV": {"r²SCAN+rVV10": -0.07}}, {"quantity": "adsorption energy", "definition": "The energy of the adsorbed complex less that of the reactants apart. It's negative where the gas binds, before it reacts. Only places near the reacting sites were searched.", "eV": {"r²SCAN+rVV10": -1.29, "HSE06-D3(BJ)": -1.42, "rev-vdW-DF2": -1.13, "RPBE": -0.7}, "agreement": "The slab's 3 methods with dispersion agree on the sign, and span 0.29 eV, or 22% of r²SCAN+rVV10's value. RPBE, without dispersion, has the same sign as r²SCAN+rVV10.", "zero_point_term_to_add_eV": {"r²SCAN+rVV10": 0.09}}, {"quantity": "reaction energy", "definition": "The energy of the path's end less that of the reactants apart. It's negative where the step releases energy. The product is the minimum in which this path ends, and may not be the lowest.", "eV": {"r²SCAN+rVV10": -1.66, "HSE06-D3(BJ)": -1.72, "rev-vdW-DF2": -1.34, "RPBE": -0.93}, "agreement": "The slab's 3 methods with dispersion agree on the sign, and span 0.38 eV, or 23% of r²SCAN+rVV10's value. RPBE, without dispersion, has the same sign as r²SCAN+rVV10.", "zero_point_term_to_add_eV": {"r²SCAN+rVV10": 0.05}}], "rate_constants": {"about": "log₁₀ of rates in s⁻¹ over one saddle at one site, by harmonic transition-state theory. Each takes its method's energies, and r²SCAN+rVV10's quantum vibrations of the atoms that the zero-point terms cover, with those under 50 cm⁻¹ raised to that. The spread is that of the methods with dispersion. It isn't the whole error, since tunnelling, other paths, anharmonic motion and the other atoms' entropy are left out. None is given where a barrier is too low for the theory, or from a molecule that the method binds by under 3kT. They haven't been checked against measurements, and aren't rates of growth or etching.", "tables": [{"of": "From the gas over the saddle. It's for a free site and an ideal gas at 1 Torr, and holds while adsorbed molecules mostly desorb again. None is given where they would mostly fill the site.", "rates": [{"celsius": 400, "log10_per_second": {"r²SCAN+rVV10": 3.8, "HSE06-D3(BJ)": 3.7, "rev-vdW-DF2": 2.3, "RPBE": -1.0}, "spread_in_decades": 1.5}, {"celsius": 600, "log10_per_second": {"r²SCAN+rVV10": 3.5, "HSE06-D3(BJ)": 3.4, "rev-vdW-DF2": 2.3, "RPBE": -0.2}, "spread_in_decades": 1.2}, {"celsius": 800, "log10_per_second": {"r²SCAN+rVV10": 3.4, "HSE06-D3(BJ)": 3.3, "rev-vdW-DF2": 2.4, "RPBE": 0.4}, "spread_in_decades": 1.0}, {"celsius": 1000, "log10_per_second": {"r²SCAN+rVV10": 3.3, "HSE06-D3(BJ)": 3.2, "rev-vdW-DF2": 2.5, "RPBE": 0.8}, "spread_in_decades": 0.8}]}, {"of": "From the adsorbed complex over the saddle. The molecule can desorb instead, so this doesn't rank gases by how readily they react. ", "rates": [{"celsius": 400, "log10_per_second": {"r²SCAN+rVV10": 5.2, "HSE06-D3(BJ)": 4.1, "rev-vdW-DF2": 4.9, "RPBE": 4.8}, "spread_in_decades": 1.1}, {"celsius": 600, "log10_per_second": {"r²SCAN+rVV10": 6.8, "HSE06-D3(BJ)": 6.1, "rev-vdW-DF2": 6.6, "RPBE": 6.6}, "spread_in_decades": 0.7}, {"celsius": 800, "log10_per_second": {"r²SCAN+rVV10": 7.9, "HSE06-D3(BJ)": 7.3, "rev-vdW-DF2": 7.7, "RPBE": 7.7}, "spread_in_decades": 0.6}, {"celsius": 1000, "log10_per_second": {"r²SCAN+rVV10": 8.6, "HSE06-D3(BJ)": 8.1, "rev-vdW-DF2": 8.5, "RPBE": 8.5}, "spread_in_decades": 0.5}]}, {"of": "Backwards from the path's end over the saddle.", "rates": [{"celsius": 400, "log10_per_second": {"r²SCAN+rVV10": 2.5, "HSE06-D3(BJ)": 1.9, "rev-vdW-DF2": 3.3, "RPBE": 3.1}, "spread_in_decades": 1.4}, {"celsius": 600, "log10_per_second": {"r²SCAN+rVV10": 4.8, "HSE06-D3(BJ)": 4.4, "rev-vdW-DF2": 5.5, "RPBE": 5.3}, "spread_in_decades": 1.1}, {"celsius": 800, "log10_per_second": {"r²SCAN+rVV10": 6.3, "HSE06-D3(BJ)": 6.0, "rev-vdW-DF2": 6.9, "RPBE": 6.7}, "spread_in_decades": 0.9}, {"celsius": 1000, "log10_per_second": {"r²SCAN+rVV10": 7.3, "HSE06-D3(BJ)": 7.1, "rev-vdW-DF2": 7.8, "RPBE": 7.7}, "spread_in_decades": 0.7}]}]}, "notes": ["HSE06-D3(BJ)'s values are less sure, since the program warned of the surface before the step, the saddle, the path's end and the adsorbed complex (dispersion reference change)."], "states": {"about": "All of these are r²SCAN+rVV10's, unless a key names another method. An atom's number is its place in the cell, and a bonded neighbour is any atom within about 1.3 times the sum of the covalent radii, which at a saddle can be a mere contact. Energies count from the surface before the step, with any arriving gas far away. An imaginary wavenumber is from DFT's curvature along a direction that the optimiser's model gave, so its size is a lower limit. Stiff vibrations are the harmonic ones above 1300 cm⁻¹, of the atoms around the reacting bonds alone. Bader's charges are left out where their basins were doubtful, and on a slab with covalent bonds between like atoms, where their signs can mislead. Löwdin's are on another scale, and are too positive by the electrons that their orbitals miss, as their mean shows. A slab's gap and edges are those of the whole thin slab at its k-points, surface states and underside included, so they aren't the material's own. Those points omit Γ, so they can overstate even the slab's gap, and serve only to compare states. Where a molecule has no bound empty level, its LUMO is a state of its box. The dipole is the whole cell's, and is positive where its positive end is on top.", "in_order": [{"state": "the surface before the step", "is": "a minimum", "bonded_neighbours_Å": {"Ge11": "Si23 2.38, Si27 2.38, Ge12 2.52", "Ge12": "Si28 2.47, Si24 2.47, Ge11 2.52"}, "loewdin_charges_e": {"Ge11": 0.19, "Ge12": -0.13, "mean of all atoms": 0.04}, "gap_eV": {"r²SCAN+rVV10": 0.61, "HSE06-D3(BJ)": 0.98}, "band_edges_from_the_vacuum_eV": {"r²SCAN+rVV10": {"highest_filled": -5.32, "lowest_empty": -4.72}, "HSE06-D3(BJ)": {"highest_filled": -5.48, "lowest_empty": -4.5}}, "dipole_e_Å": -0.29}, {"state": "the arriving gas", "is": "a molecule of PH₃", "lengths_Å": {"P145–H146": 1.42}, "stiff_vibrations_per_cm": [2395, 2403, 2405], "bonded_neighbours_Å": {"P145": "H146 1.42, H147 1.42, H148 1.42", "H146": "P145 1.42"}, "loewdin_charges_e": {"P145": 0.06, "H146": 0.04, "mean of all atoms": 0.05}, "homo_lumo_gap_eV": {"r²SCAN+rVV10": 6.77, "HSE06-D3(BJ)": 6.92}}, {"state": "the adsorbed complex", "is": "a minimum off the path, the lowest that was found with the gas whole, which may lie at another site", "energy_eV": -1.29, "lengths_Å": {"P145–H146": 1.41, "P145–Si6": 2.29, "P145–Si18": 3.65}, "stiff_vibrations_per_cm": [2382, 2457, 2471], "bonded_neighbours_Å": {"Si6": "P145 2.29, Si22 2.36, Si18 2.36, Si5 2.43", "Si18": "Si33 2.34, Si6 2.36, Si34 2.38, Si2 2.39", "P145": "H147 1.41, H148 1.41, H146 1.41, Si6 2.29", "H146": "P145 1.41"}, "loewdin_charges_e": {"Si6": 0.1, "Si18": 0.04, "P145": 0.47, "H146": 0.07, "mean of all atoms": 0.04}, "gap_eV": {"r²SCAN+rVV10": 0.65, "HSE06-D3(BJ)": 1.03}, "dipole_e_Å": 0.23, "other_bonds_since_the_reactants": "Si6–P145 formed"}, {"state": "the path's start", "is": "a minimum", "energy_eV": -1.15, "lengths_Å": {"P145–Ge11": 2.38, "H146–Ge12": 4.37, "P145–H146": 1.41}}, {"state": "the saddle", "is": "a saddle", "energy_eV": -0.24, "lengths_Å": {"P145–Ge11": 2.35, "H146–Ge12": 1.94, "P145–H146": 1.65}, "angles_deg": {"H146–P145–Ge11": 85, "P145–H146–Ge12": 120}, "imaginary_wavenumber_per_cm": 912, "stiff_vibrations_per_cm": [2317, 2439], "bonded_neighbours_Å": {"Ge11": "P145 2.35, Si27 2.38, Si23 2.38, Ge12 2.53", "Ge12": "H146 1.94, Si28 2.42, Si24 2.42, Ge11 2.53", "P145": "H148 1.41, H147 1.42, H146 1.65, Ge11 2.35", "H146": "P145 1.65, Ge12 1.94"}, "loewdin_charges_e": {"Ge11": 0.0, "Ge12": -0.14, "P145": 0.24, "H146": 0.06, "mean of all atoms": 0.04}, "gap_eV": {"r²SCAN+rVV10": 0.64, "HSE06-D3(BJ)": 1.02}, "dipole_e_Å": 0.04}, {"state": "the path's end", "is": "a minimum", "energy_eV": -1.66, "lengths_Å": {"P145–Ge11": 2.33, "H146–Ge12": 1.53, "P145–H146": 3.94}, "stiff_vibrations_per_cm": [2072, 2344, 2360], "bonded_neighbours_Å": {"Ge11": "P145 2.33, Si23 2.40, Si27 2.40, Ge12 2.49", "Ge12": "H146 1.53, Si28 2.40, Si24 2.40, Ge11 2.49", "P145": "H148 1.42, H147 1.42, Ge11 2.33", "H146": "Ge12 1.53"}, "loewdin_charges_e": {"Ge11": 0.06, "Ge12": 0.07, "P145": 0.02, "H146": -0.01, "mean of all atoms": 0.04}, "gap_eV": {"r²SCAN+rVV10": 0.64, "HSE06-D3(BJ)": 1.02}, "dipole_e_Å": -0.29}]}, "structures": {"about": "Positions in Å of the reacting groups and the atoms that hold them, with the vacuum along +z. The slab is periodic in its plane, so two bonded atoms may be printed a cell apart. The minima and saddles are r²SCAN+rVV10's.", "the path's start": "Ge11 8.49 7.69 14.82; Ge12 10.99 7.69 15.45; Si23 7.80 5.64 13.75; Si24 11.42 5.88 13.82; Si27 7.80 9.73 13.76; Si28 11.42 9.50 13.82; P145 7.27 7.63 16.86; H146 7.39 6.46 17.62; H147 5.86 7.74 16.73; H148 7.56 8.63 17.81", "the saddle": "Ge11 8.36 7.68 14.84; Ge12 10.86 7.69 15.21; Si23 7.79 5.63 13.78; Si24 11.43 5.81 13.78; Si27 7.79 9.74 13.78; Si28 11.44 9.56 13.79; P145 8.46 7.63 17.19; H146 10.07 7.41 16.96; H147 7.35 7.17 17.96; H148 8.47 8.99 17.54", "the path's end": "Ge11 8.28 7.69 15.03; Ge12 10.77 7.69 15.05; Si23 7.80 5.68 13.79; Si24 11.43 5.78 13.75; Si27 7.80 9.69 13.79; Si28 11.43 9.59 13.75; P145 7.52 7.56 17.23; H146 11.39 7.69 16.46; H147 6.15 7.56 16.84; H148 7.55 8.98 17.41"}, "notes_on_the_results": {"doubts": ["In the adsorbed complex the molecule is bonded to Si6, outside the named site. So a value that counts from or to that complex isn't this site's own."]}, "run_times": ["relaxations with the learned potential PET-MAD and D3(BJ) (144 atoms): 112 s on 8 vCPUs (AMD EPYC).", "r²SCAN+rVV10 relaxation in our DFT code, with the learned potential PET-MAD choosing the steps, 7 runs (144 to 148 atoms): 55 to 170 s each on 16 vCPUs (AMD EPYC, Intel Xeon).", "r²SCAN+rVV10 single point in our DFT code, with a search for lower electronic states, 10 runs (144 to 148 atoms): 121 to 462 s each on 16 vCPUs (AMD EPYC, Intel Xeon).", "search for the step's paths with the learned potential PET-MAD and D3(BJ), 2 runs (148 to 162 atoms): 935 to 2,706 s each on 16 vCPUs (Intel Xeon).", "r²SCAN+rVV10 relaxation of a molecule in our DFT code, with the learned potential PET-MAD choosing the steps, 2 runs (4 atoms): 12 to 22 s each on 8 vCPUs (AMD EPYC).", "r²SCAN+rVV10 single point of a molecule in our DFT code, with a search for lower electronic states (4 atoms): 16 s on 8 vCPUs (AMD EPYC).", "r²SCAN+rVV10 search for saddles and their ends in our DFT code, with the learned potential PET-MAD choosing the steps (148 atoms): 879 s on 16 vCPUs (AMD EPYC).", "rev-vdW-DF2 single point of a molecule in our DFT code, with a search for lower electronic states (4 atoms): 9 s on 8 vCPUs (AMD EPYC).", "RPBE single point of a molecule in our DFT code, with a search for lower electronic states (4 atoms): 6 s on 8 vCPUs (AMD EPYC).", "HSE06-D3(BJ) single point of a molecule in our DFT code, with a search for lower electronic states (4 atoms): 10 s on 8 vCPUs (AMD EPYC).", "rev-vdW-DF2 single point in our DFT code, with a search for lower electronic states (144 atoms): 125 s on 16 vCPUs (Intel Xeon).", "RPBE single point in our DFT code, with a search for lower electronic states (144 atoms): 60 s on 16 vCPUs (AMD EPYC).", "HSE06-D3(BJ) single point in our DFT code, with a search for lower electronic states (144 atoms): 20 s on one H200.", "rev-vdW-DF2 single points on 3 structures in our DFT code, with a search for lower electronic states (148 atoms): 166 s on 16 vCPUs (AMD EPYC).", "RPBE single points on 3 structures in our DFT code, with a search for lower electronic states (148 atoms): 168 s on 16 vCPUs (AMD EPYC).", "HSE06-D3(BJ) single points on 3 structures in our DFT code, with a search for lower electronic states (148 atoms): 1,399 s on 16 vCPUs (AMD EPYC).", "r²SCAN+rVV10 force constants by finite differences in our DFT code, 4 runs (144 to 148 atoms): 320 to 594 s each on 16 vCPUs (AMD EPYC).", "r²SCAN+rVV10 force constants by finite differences in our DFT code (4 atoms): 36 s on 8 vCPUs (AMD EPYC)."]}